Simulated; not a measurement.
{"formula": "K2Ag3Br8", "space_group": "C2/m", "property": "Bader charges", "method": {"name": "r²SCAN+rVV10, with Bader's analysis of the density", "program": "our DFT code", "known_error": "In our tests on over 100 crystals, our DFT code's and VASP's mean charges of an element differed by 0.01 e in the median, and by about 0.3 e at most, in perchlorates, where our DFT code's match a calculation with all the electrons."}, "notes": ["Sites are numbered by element in the order of the structure's list, and are given only where an element's atoms differ by 0.05 e or more.", "A Bader charge is not an oxidation state: in a salt it's usually smaller, and in an alloy it also counts how the atoms share the space.", "Our own script averages the atoms' charges, and gives any maximum of the density on a bond between two like atoms of a non-metal or metalloid to those atoms.", "Electrons between the atoms, as in an electride, count as an atom's unless the density has a maximum there.", "The remaining notes are on the crystal's structure and ground state.", "Without a U, r²SCAN+rVV10 can turn an insulating oxide or halide with moments into a metal.", "r²SCAN+rVV10 can give a metal moments that are too large, or that the real one lacks, and can choose the wrong order."], "caution": "The crystal's structure or ground state is in some doubt; see the notes after the results.", "values": {"mean_charges_e": {"K": 0.86, "Ag": 0.65, "Br": -0.46}, "charges_of_unlike_sites_e": {"Br1": -0.44, "Br2": -0.42, "Br3": -0.48}, "mean_basin_volumes_Å3": {"K": 22.3, "Ag": 19.1, "Br": 37.3}}, "structure": {"cell": {"a": 14.242, "b": 7.48, "c": 8.068, "beta": 104.97}, "sites": [["K", "4i", 0.2747, 0, 0.8159], ["Ag", "2a", 0, 0, 0], ["Ag", "4h", 0, 0.2454, 0.5], ["Br", "4i", 0.1209, 0, 0.4393], ["Br", "4i", 0.371, 0, 0.4945], ["Br", "8j", 0.0949, 0.2407, 0.8926]], "relaxed_in": "r²SCAN+rVV10", "starting_structure": "a calculated one from the Alexandria database"}, "ground_state": {"method": "r²SCAN+rVV10", "program": "our DFT code", "energy_above_hull_meV_per_atom": 67, "magnetic_order": "antiferromagnetic", "kind_of_order_is_decided_in_this_method": false}, "notes_on_the_results": {"notes": ["The basins leave out 4% of the cell, where the density is under 0.001 electrons per bohr³.", "The remaining notes are on the crystal's structure and ground state.", "The magnetic order is undecided, since the lowest states are too close to rank with confidence."]}, "run_times": {"this_property": ["Our DFT code, r²SCAN+rVV10 single point with Bader charges (26 atoms, 120 k-points, spin-polarised): 5.6 min on 16 vCPUs (Intel Xeon)."]}}